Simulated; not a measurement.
{"formula": "Y3Pd2In4", "space_group": "P-6", "property": "optical response and colour of a metal", "method": {"name": "r²SCAN", "program": "dft", "known_error": "In our tests on 21 metals, its reflectance near 633 nm missed the measured one by 4 percentage points in the median, but by 19 to 28 in copper, TiN and AuAl₂, and in an earlier test by 38 in VN."}, "notes": ["The spectrum is that of independent particles, without local fields or spin–orbit coupling. The free electrons' damping isn't calculated, but taken as 0.1 eV. The transitions between bands are smeared by 0.1 eV, and their lifetimes, which would smooth peaks and dips, are left out.", "A reflectance is a flat surface's at normal incidence, and the colour is that of its mirror reflection in daylight. They and ε are means over polarisations. The film is free-standing and has that mean ε, and the sunlight is AM1.5G. The sphere is far smaller than the wavelength, and a value for a range is a mean over photon energy. The dip is the lowest clear local minimum from 390 to 750 nm, and its place is only rough.", "The lowest plasmon is taken as the first energy at which ε₁ rises through zero with an ε₂ under 2, or under 5 if that zero is sharp. The strongest peak of energy loss can lie far higher. Over 8 eV ε₁ often grazes zero, so the plasmon can be many eV wide, and another zero could have counted. Its energy hasn't been tested against measurement."], "values": {"unscreened_plasma_energy_of_free_electrons_eV": 3.1, "least_unscreened_plasma_energy_over_polarisations_eV": 1.83, "polarisation_of_plasmon_and_onset": "along c", "lowest_plasmon_eV": 12.72, "interband_onset_eV": null, "reflectance_percent": {"450 nm": 49, "550 nm": 55, "633 nm": 52, "650 nm": 52}, "permittivity_at_633_nm": {"ε1": 3.0, "ε2": 20}, "dip_in_reflectance": {"wavelength_nm": 440, "reflectance_percent": 49}, "interband_ε2": {"0.5 eV": 26, "0.75 eV": 26, "1 eV": 28, "1.25 eV": 30, "1.5 eV": 29, "2 eV": 20, "3 eV": 15, "5 eV": 6.9}, "colour_CIELAB": {"L*": 78, "a*": -2, "b*": 4, "C*": 5}, "sunlight_absorbed_by_an_opaque_piece_percent": 44, "daylight_through_a_10_nm_film_percent": 22, "width_of_hyperbolic_range_eV": 0.14, "absorption_of_a_small_sphere_in_water_um2_per_um3": {"400 to 700 nm": 14, "700 to 1350 nm": 4.8}, "mean_interband_ε2_from_800_to_2500_nm": 28}, "structure": {"cell": {"a": 7.814, "c": 3.889}, "sites": [["Y", "3j", 0.0242, 0.4134, 0], ["Pd", "1a", 0, 0, 0], ["Pd", "1d", "1/3", "2/3", 0.5], ["In", "1f", "2/3", "1/3", 0.5], ["In", "3k", 0.003, 0.7466, 0.5]], "relaxed_in": "r²SCAN", "starting_structure": "a guess, made by putting other elements into another crystal's structure, and relaxing or resizing it with learned potentials"}, "ground_state": {"method": "r²SCAN", "program": "dft", "energy_above_hull_meV_per_atom": 0, "magnetic_order": "none"}, "notes_on_the_results": {"notes": ["The free electrons' plasma energy is 3.10 eV (1.8 across c and 4.7 along c). The plasmon is given for light polarised along c, where the crystal conducts best. That polarisation's ε₁ first rises through zero at 1.07 eV, but with an ε₂ of 24 that is too damped to count as a plasmon. The lowest zero that is sharp, or has little loss, is the plasmon at 12.72 eV.", "Up to 8 eV, the mean ε₂ of the transitions between bands has a local peak of 31 at 1.3 eV. For light polarised along c, the ε₂ of the transitions between bands is already over 1 at 0.3 eV, the lowest energy that is looked at, so no onset is given. A clear window, in which it stays under 1 just above the plasmon, is looked for only where the plasmon lies under 5 eV.", "At 633 nm, by axis, ε is 5.1 + 20i across c and −1.4 + 21i along c. Depending on the polarisation, it reflects 50% across c and 56% along c, a contrast of 6 points.", "The absorption of a small sphere of it in water has no strong, clear peak between 0.5 and 5 eV, but rises to 77 μm² per μm³ by 5 eV. The sphere's plasmon needs ε₁ near −3.5 and a small ε₂.", "From 0.51 eV to 0.65 eV the crystal is hyperbolic: ε₁ is negative for one polarisation and positive for another, and in both larger in size than ε₂. The loss matters least at 0.56 eV, where ε is 30 + 26i across c and −78 + 32i along c. Its lower end is set by the positive ε₁, and just beyond it ε is 26 + 26i across c. Its upper end is set by the positive ε₁, and just beyond it ε is 31 + 31i across c."]}, "run_times": {"this_property": ["r²SCAN single point with independent-particle optics (9 atoms, 396 k-points, 145 bands, k·p interpolation between the k-points): 2.1 min on 4 vCPUs (AMD EPYC)."]}}